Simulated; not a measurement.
{"formula": "Mn11Fe(PO4)12", "space_group": "Pm", "property": "effective masses", "method": {"name": "r²SCAN+U without spin–orbit coupling or phonons, as the bare bands' conductivity masses, averaged over each edge's carriers at 300 K", "program": "The DFT code and BoltzTraP2 26.3.1", "known_error": "We have no test on magnets, whose masses depend strongly on the functional and the U."}, "notes": ["A carrier's mass is the harmonic mean over directions.", "The distance to the next band is the least at one k-point, among the states within 0.1 eV of the edge.", "A density-of-states mass is that of one band with both spins which would hold as many carriers.", "The moments are held in their order, which a real crystal may have lost at 300 K. Another order, even of nearly the same energy, can halve or double a heavy mass.", "Values are capped at 50 mₑ. A heavier mass is only rough, and the interpolation's noise can make it far too light.", "The calculated cell is nearly 3 copies of a smaller one. That folds the bands, so the next band can be the same one, brought from another wavevector.", "These masses can depend strongly on the U, and with the same U two codes differed by a quarter in one of our tests. Real carriers in such a crystal may hop as small polarons, which are left out.", "The remaining notes are on the crystal's structure and ground state.", "In our tests on oxides, the gap in r²SCAN with a U missed measured ones by 0.5 eV on average, and was about as often too wide as too narrow.", "r²SCAN+U can choose the wrong magnetic order, or give one to a crystal that really has none."], "caution": "Some of these results are doubtful; see the notes after them.", "values": {"electron_mass_mₑ": 1.9, "electron_masses_by_direction_mₑ": {"along b": 0.8, "along c": 3.2, "along a": "over 50"}, "electron_density_of_states_mass_mₑ": 2.8, "effective_density_of_conduction_states_at_300_K_per_cm3": 1.2e+20, "distance_to_the_next_conduction_band_of_its_spin_eV": 0.05, "distance_to_the_conduction_bottom_of_the_other_spin_eV": 0.12, "hole_mass_mₑ": 1.7, "hole_masses_by_direction_mₑ": {"along b": 0.64, "at 3° from the normal to the ab plane": 6.0, "at 3° from a": 16}, "hole_density_of_states_mass_mₑ": 2.5, "effective_density_of_valence_states_at_300_K_per_cm3": 9.8e+19, "distance_to_the_next_valence_band_of_its_spin_eV": 0.04, "distance_to_the_valence_top_of_the_other_spin_eV": 0.03}, "structure": {"cell": {"a": 4.809, "b": 17.786, "c": 9.69, "beta": 90.12}, "sites": [["Mn", "1a", 0, 0, 0], ["Mn", "1a", 0.3321, 0, 0.4999], ["Mn", "1b", 0.5018, 0.5, 0.9286], ["Mn", "2c", 0.0023, 0.334, 0.9997], ["Mn", "2c", 0.3383, 0.3335, 0.4986], ["Mn", "2c", 0.5002, 0.1669, 0.9267], ["Mn", "2c", 0.8325, 0.1671, 0.4259], ["Fe", "1b", 0.8622, 0.5, 0.4373], ["P", "1a", 0.5173, 0, 0.8111], ["P", "1a", 0.8147, 0, 0.3107], ["P", "1b", 0.0254, 0.5, 0.1161], ["P", "1b", 0.316, 0.5, 0.6218], ["P", "2c", 0.0183, 0.167, 0.1156], ["P", "2c", 0.316, 0.1672, 0.6152], ["P", "2c", 0.5195, 0.3334, 0.8109], ["P", "2c", 0.817, 0.3349, 0.3113], ["O", "1a", 0.129, 0, 0.3358], ["O", "1a", 0.2033, 0, 0.8362], ["O", "1a", 0.565, 0, 0.6552], ["O", "1a", 0.7665, 0, 0.1548], ["O", "1b", 0.0761, 0.5, 0.2706], ["O", "1b", 0.2571, 0.5, 0.7764], ["O", "1b", 0.6257, 0.5, 0.5976], ["O", "1b", 0.7111, 0.5, 0.0903], ["O", "2c", 0.0667, 0.1671, 0.2716], ["O", "2c", 0.1319, 0.3344, 0.336], ["O", "2c", 0.1645, 0.0993, 0.0462], ["O", "2c", 0.165, 0.2344, 0.0461], ["O", "2c", 0.1705, 0.4324, 0.0454], ["O", "2c", 0.1648, 0.4332, 0.5486], ["O", "2c", 0.1689, 0.0997, 0.5452], ["O", "2c", 0.1698, 0.235, 0.5459], ["O", "2c", 0.2054, 0.3333, 0.8357], ["O", "2c", 0.268, 0.1668, 0.771], ["O", "2c", 0.5677, 0.3337, 0.6549], ["O", "2c", 0.6299, 0.1672, 0.5899], ["O", "2c", 0.6668, 0.4009, 0.8802], ["O", "2c", 0.6644, 0.0676, 0.8807], ["O", "2c", 0.666, 0.2657, 0.8802], ["O", "2c", 0.6685, 0.0676, 0.3803], ["O", "2c", 0.6709, 0.267, 0.3805], ["O", "2c", 0.704, 0.167, 0.0907], ["O", "2c", 0.6728, 0.4025, 0.3823], ["O", "2c", 0.7694, 0.3349, 0.1553]], "relaxed_in": "r²SCAN+U (U = 1.7 eV on Mn and 2.5 eV on Fe)", "starting_structure": "a calculated one from the Materials Project"}, "ground_state": {"method": "r²SCAN+U", "program": "dft", "energy_above_hull_meV_per_atom": 15, "magnetic_order": "ferrimagnetic", "kind_of_order_is_decided_in_this_method": false}, "notes_on_the_results": {"notes": ["Electrons: 0.80 mₑ along b, 3.22 along c and 91 along a, with a harmonic mean of 1.92. Their density-of-states mass, that of one band with both spins which would hold as many carriers as all their valleys do, is 2.82 mₑ. At the edge's own wavevector, the next band of its spin lies 0.34 eV higher. Among the states within 0.1 eV of the edge, that vertical distance falls to about 0.05 eV. The other spin's edge lies about 0.12 eV higher.", "The gap of these bands, 1.46 eV, is well under HSE06's, 2.93, but HSE06 can overstate the gaps of such compounds, so either may be the nearer.", "The remaining notes are on the crystal's structure and ground state.", "The magnetic order is undecided, since the lowest states are too close to rank with confidence."]}, "run_times": {"this_property": ["r²SCAN+U single point with band energies, 10 runs (72 atoms, 56 k-points, spin-polarised): from 2.3 min (bands at 29 k-points) to 10 min (bands at 160 k-points) on 16 vCPUs (AMD EPYC), summing to 69 min.", "BoltzTraP2, band interpolation and Boltzmann transport (72 atoms, 18 bands, 688 irreducible k-points): 21 s on 4 vCPUs (AMD EPYC).", "Together these used 19 vCPU-hours."]}}